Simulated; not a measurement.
{"formula": "BaAu2ZnGa", "space_group": "I-4m2", "property": "relaxed structure and formation energy", "method": {"name": "r²SCAN", "program": "our DFT code", "known_error": "On alloys and other crystals with few anions or none in our tests, it missed measured formation enthalpies by 0.05 eV per atom and volumes by 1.5% on average. Its competing phases and elements may have used any of our builds. Put on one zero, their energies agreed within 0.13 meV per atom in nine of ten, but about one magnetic run in fifty ended in another state."}, "notes": ["A learned potential took the relaxation's first steps, and DFT finished it. No distortion of lower symmetry was looked for, except any that an order of spins or orbitals brings, so the crystal may be unstable against one.", "The values with spin–orbit coupling rest on a further run, with no atom moved. All the others leave it out. In our tests on six compounds, our DFT code and VASP differed by 0.01 eV per atom on average in the coupling's effect on the formation energy.", "The hull is built from a list of measured and predicted phases of these elements, in the same method. Most of those were relaxed by a learned potential and then loosely by DFT, which in a few left the potential's cell as it was.", "In our tests the cohesive energies of 22 transition metals missed by 0.4 eV per atom on average, and a compound carries its elements' errors in proportion.", "The states at the Fermi level are averaged over about 0.1 eV.", "The formation energy is relative to bcc Ba, fcc Au, hcp Zn and α-Ga.", "Our list of phases has no other structure of this formula, so none was compared."], "values": {"formation_energy_eV_per_atom": -0.584, "energy_above_hull_meV_per_atom": 20, "cohesive_energy_eV_per_atom": 3.22, "band_gap_eV": 0.0, "states_at_fermi_level_per_eV_per_atom": 0.43, "unenhanced_sommerfeld_coefficient_mJ_per_K2_per_mol_of_atoms": 1.02, "density_g_per_cm3": 9.62, "volume_Å3_per_atom": 23.01, "magnetic_order": "none", "formation_energy_with_spin_orbit_eV_per_atom": -0.601, "band_gap_with_spin_orbit_eV": 0.0, "states_at_fermi_level_with_spin_orbit_per_eV_per_atom": 0.42, "dimensions_of_bonding": 3, "is_polar": false, "nearest_neighbours_Å": {"Au–Ga": 2.63, "Au–Zn": 2.63, "Ba–Au": 3.54}, "neighbours": {"Ba": "8 Au at 3.54 Å, 4 Zn at 3.59 Å and 4 Ga at 3.59 Å", "Au": "2 Zn at 2.63 Å, 2 Ga at 2.63 Å, 1 Au at 2.93 Å and 4 Ba at 3.54 Å", "Zn": "4 Au at 2.63 Å, 4 Ga at 3.22 Å and 4 Ba at 3.59 Å", "Ga": "4 Au at 2.63 Å, 4 Zn at 3.22 Å and 4 Ba at 3.59 Å"}, "lowest_mixture_of_other_formulas": [{"formula": "BaAu3Zn2", "space_group": "Cmcm", "share_of_atoms": 0.6, "formation_energy_eV_per_atom": -0.575, "structure_is_from": "OQMD"}, {"formula": "BaAuGa3", "space_group": "Cmcm", "share_of_atoms": 0.25, "formation_energy_eV_per_atom": -0.594, "structure_is_by_analogy": true}, {"formula": "BaAuGa", "space_group": "P2_13", "share_of_atoms": 0.15, "formation_energy_eV_per_atom": -0.738, "structure_is_from": "OQMD"}], "energy_above_that_mixture_meV_per_atom": 20}, "structure": {"cell": {"a": 4.555, "c": 11.091}, "sites": [["Ba", "2a", 0, 0, 0], ["Au", "4e", 0, 0, 0.3677], ["Zn", "2c", 0, 0.5, 0.25], ["Ga", "2d", 0, 0.5, 0.75]], "relaxed_in": "r²SCAN", "before_relaxation": {"source": "a calculated one from the Alexandria database", "space_group": "I-4m2", "cell": {"a": 4.545, "c": 11.535}, "sites": [["Ba", "2a", 0, 0, 0], ["Au", "4e", 0, 0, 0.372], ["Zn", "2c", 0, 0.5, 0.25], ["Ga", "2d", 0, 0.5, 0.75]]}}, "notes_on_the_results": {"notes": ["No lower state came from starting with parallel spins."]}, "run_times": {"relaxation_and_ground_state": ["The learned potential PET-MAD, first guess at the structure, which DFT may not use (5 atoms): 15 s on 4 vCPUs (AMD EPYC).", "Our DFT code, r²SCAN single point, 5 runs (5 atoms): from 8 s (75 k-points, spin-polarised) to 19 s (864 k-points) on 4 vCPUs (AMD EPYC), summing to 62 s.", "Our DFT code, r²SCAN relaxation (5 atoms, 400 k-points, 5 steps): 15 s on 4 vCPUs (AMD EPYC).", "Our DFT code, r²SCAN single point with band energies (5 atoms, 400 k-points, bands at 184 k-points): 29 s on 4 vCPUs (AMD EPYC).", "Our DFT code, r²SCAN single point with density of states (5 atoms, 147 k-points, 1,176-point k-mesh for the density of states): 18 s on 4 vCPUs (AMD EPYC).", "Our DFT code, r²SCAN+SOC single point with density of states (5 atoms, 147 k-points, 1,176-point k-mesh for the density of states): 16 s on 16 vCPUs (AMD EPYC).", "Together these used 14 vCPU-minutes."]}}